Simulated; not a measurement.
{"formula": "HfTe5", "space_group": "Cmcm", "property": "pair of antisites", "of": {"defect": "Hf and Te on each other's sites", "charge": 0}, "method": {"name": "r²SCAN+rVV10 supercell, relaxed in a fixed cell", "program": "dft", "known_error": "It wasn't checked against measurement; in our tests larger cells changed it by up to 0.52 eV, and may change it by more where the two atoms aren't neighbours or leave their sites."}, "notes": ["Two nearby atoms of unlike elements, from among Hf and Te, were exchanged in a supercell of 60 atoms that repeats every 12.4 Å, and all atoms were relaxed in the fixed cell.", "An element's sites are numbered in the order in which the structure lists them.", "The values leave out spin–orbit coupling."], "caution": "The crystal's structure or ground state is in some doubt; see the notes after the results.", "values": {"energy_to_exchange_two_nearby_atoms_eV": 2.6}, "structure": {"cell": {"a": 3.997, "b": 14.731, "c": 13.71}, "sites": [["Hf", "4c", 0, 0.184, 0.25], ["Te", "4c", 0, 0.8335, 0.25], ["Te", "8f", 0, 0.2891, 0.0657], ["Te", "8f", 0, 0.4294, 0.6495]], "relaxed_in": "r²SCAN+rVV10", "starting_structure": "a measured one from the Crystallography Open Database"}, "ground_state": {"method": "r²SCAN+rVV10", "program": "dft", "energy_above_hull_meV_per_atom": 0, "magnetic_order": "none"}, "notes_on_the_results": {"notes": ["The cheapest pair is Hf–Te2 (2.96 Å), whose exchange takes 2.60 eV.", "The mean distance to the atoms that were nearest to each site goes from 2.96 to 3.30 Å with Te on Hf's site (7 Te and 1 Hf, which end at 2.87 to 4.17 Å) and from 2.94 to 2.91 Å with Hf on Te2's site (3 Te). Those atoms are each site's nearest before the swap, and needn't be so afterwards. The distances that shorten by 0.4 Å or more, to under 3.6 Å, are 1 Hf–Te from 3.60 to 2.90 Å, 1 Te–Te from 3.60 to 2.83 Å and 1 Hf–Te from 4.30 to 3.56 Å. In all, 1 Te and 1 Hf move by 0.7 to 0.8 Å.", "The final run's finer k-points raised the swap's energy by 0.10 eV, which is included. A learned potential (PET-OMat) gave DFT its first guesses, and found no other low minimum by pushing the atoms around this pair, leaving aside any in which it goes back. Also relaxed: Hf–Te3 (6.56 Å), 2.35 eV higher; Hf–Te3 (5.86 Å), 2.51 eV higher; Hf–Te3 (6.37 Å), 2.57 eV higher; Hf–Te3 (2.95 Å), 2.69 eV higher. Part of that comparison is only on the relaxation's coarser k-points. Hf–Te3 (6.56 Å), which is much dearer, fails a check, so its own energy is unsure. One Te lies 7.0 Å away, about as far as the supercell reaches, yet its bond to one Te, which is 5.7 Å from the defect, goes from 3.29 to 3.03 Å. So the distortion may be that of the defect and its copies together, and a lone one's may differ. A further pair was relaxed only with that potential, which puts Hf–Te1 (2.97 Å) higher, though it can misrank them.", "The remaining notes are on the crystal's structure and ground state.", "The ground state's bands, in r²SCAN+rVV10, touch or overlap only slightly, and that functional can close a real gap.", "Spin–orbit coupling takes the ground state's density of states at the Fermi level from 0.04 to 0.01 per eV per atom."]}, "run_times": {"this_property": ["The learned potential PET-OMat, relaxations of a supercell with an antisite pair, 2 runs (60 atoms, 3 defect positions): 58 to 60 s each on 16 vCPUs.", "r²SCAN+rVV10 relaxation in a fixed cell, 7 runs (60 atoms, 8 k-points): from 1.9 min (7 steps) to 4.3 min (17 steps) on 16 vCPUs (AMD EPYC), summing to 18 min.", "r²SCAN+rVV10 single point, 3 runs: from 38 s (12 atoms, 360 k-points) to 3.9 min (60 atoms, 72 k-points) on 16 vCPUs (AMD EPYC), summing to 7.5 min.", "r²SCAN+rVV10 single point (12 atoms, 40 k-points): 25 s on 4 vCPUs (Intel Xeon Platinum 8259CL).", "Together these used 7.4 vCPU-hours.", "Its runs, timed or not, include those on the perfect crystal."]}}